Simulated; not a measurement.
{"formula": "Ba2Sb", "space_group": "I4/mmm", "property": "shifts of the vibrations at Γ with pressure", "method": {"name": "harmonic modes at Γ, from force constants by displacements in r²SCAN+rVV10, in cells with 2% less and more volume, with the shape and atoms relaxed", "program": "The DFT code, with our own scripts for the modes and their slopes", "known_error": "In our only test on a metal, Sb, the slope was nearly twice the measured one, while in 14 insulators without moments, half of 62 measured slopes, all under 10 cm⁻¹ per GPa, were met within 0.4."}, "notes": ["A Grüneisen parameter is −d ln ν/d ln V, and a slope is that times the frequency over the bulk modulus, both at zero pressure and 0 K.", "Under 50 cm⁻¹ neither a Grüneisen parameter nor a slope counts as a value, since a small error in the forces can change them much.", "In our tests, two codes' Grüneisen parameters differed by up to 0.15 for lines above 170 cm⁻¹, and mostly by up to 0.4 for those from 90 to 150, and none under 90 was compared. For a line near 90 cm⁻¹ that pressure softens fast, they were −5.9 and −4.4.", "In our tests on 20 non-magnetic metals in r²SCAN, 1.5 times the k-points along each axis changed the highest line's Grüneisen parameter by 3% or less in 18, and by 10 and 14% in the other two.", "The k-points can move a metal's low modes far: in our tests a denser mesh raised one by half in one metal, and made a large imaginary one real in another.", "The values leave out spin–orbit coupling."], "caution": "Some of these results are doubtful; see the notes after them.", "values": {"highest_mode_slope_cm-1_per_GPa": 5.3, "highest_mode_gruneisen_parameter": 1.2, "least_gruneisen_parameter_of_modes_from_50_cm-1": -0.4, "modes": [{"frequency_cm-1": 23, "symmetry": "B2u", "allowed_in": "neither Raman nor infrared", "gruneisen_parameter": null, "slope_cm-1_per_GPa": null, "kinetic_energy_and_motion": "Ba 100%"}, {"frequency_cm-1": 50, "symmetry": "Eg", "allowed_in": "Raman", "gruneisen_parameter": null, "slope_cm-1_per_GPa": null, "kinetic_energy_and_motion": "Ba 62%, Sb 38%"}, {"frequency_cm-1": 52, "symmetry": "Eu", "allowed_in": "infrared", "gruneisen_parameter": 2.8, "slope_cm-1_per_GPa": 5.6, "kinetic_energy_and_motion": "Ba 92%"}, {"frequency_cm-1": 72, "symmetry": "Eu", "allowed_in": "infrared", "gruneisen_parameter": -0.4, "slope_cm-1_per_GPa": -1.1, "kinetic_energy_and_motion": "Ba 70%, Sb 30%"}, {"frequency_cm-1": 79, "symmetry": "Eg", "allowed_in": "Raman", "gruneisen_parameter": 2.8, "slope_cm-1_per_GPa": 8.6, "kinetic_energy_and_motion": "Sb 62%, Ba 38%; stretches Ba–Sb"}, {"frequency_cm-1": 82, "symmetry": "A1g", "allowed_in": "Raman", "gruneisen_parameter": 0.5, "slope_cm-1_per_GPa": 1.7, "kinetic_energy_and_motion": "Ba 93%"}, {"frequency_cm-1": 88, "symmetry": "Eu", "allowed_in": "infrared", "gruneisen_parameter": 1.6, "slope_cm-1_per_GPa": 5.3, "kinetic_energy_and_motion": "Ba 68%, Sb 32%; stretches Ba–Sb"}, {"frequency_cm-1": 99, "symmetry": "A2u", "allowed_in": "infrared", "gruneisen_parameter": 1.6, "slope_cm-1_per_GPa": 6.2, "kinetic_energy_and_motion": "Ba 55%, Sb 45%; stretches Ba–Sb"}, {"frequency_cm-1": 102, "symmetry": "A2u", "allowed_in": "infrared", "gruneisen_parameter": 1.1, "slope_cm-1_per_GPa": 4.3, "kinetic_energy_and_motion": "Ba 75%, Sb 25%"}, {"frequency_cm-1": 109, "symmetry": "A1g", "allowed_in": "Raman", "gruneisen_parameter": 1.2, "slope_cm-1_per_GPa": 5.3, "kinetic_energy_and_motion": "Sb 93%; stretches Ba–Sb"}], "bulk_modulus_GPa": 26, "percent_change_of_axes_for_1_percent_of_volume": {"a": 0.41, "c": 0.18}}, "structure": {"cell": {"a": 5.195, "c": 18.937}, "sites": [["Ba", "4c", 0, 0.5, 0], ["Ba", "4e", 0, 0, 0.1803], ["Sb", "4e", 0, 0, 0.3661]], "relaxed_in": "r²SCAN+rVV10", "starting_structure": "a calculated one from the Materials Project"}, "ground_state": {"method": "r²SCAN+rVV10", "program": "dft", "energy_above_hull_meV_per_atom": 22, "magnetic_order": "none", "kind_of_order_is_decided_in_this_method": false}, "notes_on_the_results": {"notes": ["If it's really a metal, free electrons largely hide the infrared lines.", "A separate calculation of its harmonic spectrum, by frozen waves, found no imaginary mode at its own wavevectors.", "The remaining notes are on the crystal's structure and ground state.", "The magnetic order is undecided, since the lowest states are too close to rank with confidence."]}, "run_times": {"this_property": ["r²SCAN+rVV10 relaxation in a fixed cell, 5 runs (6 atoms, 392 k-points): from 5 s (2 steps) to 9 s (3 steps) on 16 vCPUs (AMD EPYC), summing to 34 s.", "r²SCAN+rVV10 finite-difference Γ-point phonons with their ground state, 3 runs (6 atoms, 392 k-points): 96 s to 2.5 min each on 16 vCPUs (AMD EPYC), summing to 6.3 min.", "Together these used 1.8 vCPU-hours."]}}